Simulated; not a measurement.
{"formula": "IrCu2Zn8", "space_group": "Immm", "property": "Mössbauer parameters", "of": {"nucleus": "193Ir"}, "method": {"name": "r²SCAN", "program": "dft", "known_error": "These runs use's own PAW data, which differ from the ground state's."}, "notes": ["Spin–orbit coupling is left out, which can move the gradients at and beside Ir. In our tests it moved some heavy elements' by next to nothing, and Bi's in Bi₂Se₃ by over half."], "structure": {"cell": {"a": 4.013, "b": 6.59, "c": 11.365}, "sites": [["Ir", "2a", 0, 0, 0], ["Cu", "4i", 0, 0, 0.2995], ["Zn", "4h", 0, 0.2012, 0.5], ["Zn", "4j", 0.5, 0, 0.154], ["Zn", "8l", 0, 0.2905, 0.1502]], "relaxed_in": "r²SCAN", "starting_structure": "a calculated one from the Alexandria database"}, "values": {"sites": {"Ir": {"isomer_shift_mm_per_s": -0.7, "quadrupole_splitting_mm_per_s": -1.2, "Vzz_1e21_V_per_m2": -7.63, "asymmetry": 0.32, "Vzz_axis": "along b"}}}, "ground_state": {"method": "r²SCAN", "program": "dft", "energy_above_hull_meV_per_atom": 40, "magnetic_order": "none"}, "notes_on_the_results": {"notes": ["The parameters are for atoms at rest. Velocities are for the γ ray of 73 keV. The splitting has the sign of eQVzz, for the ground level's tabulated quadrupole moment Q of +751 mb (Stone, IAEA, INDC(NDS)-0833, 2021).", "At Ir, a coarser mesh of k-points changes the quadrupole splitting by 0.10 mm/s.", "By Löwdin's projections in the DFT code, Ir's d orbitals hold 8.65 electrons, and dxy + dx²−y² − (dxz + dyz)/2 − dz² is +0.05, with z along the axis of Vzz. These counts move charge from anions to cations, so they compare only between sites with like neighbours, and to about 0.03 electron. A positive imbalance makes Vzz more positive, but uneven p orbitals, which aren't counted, often outweigh it.", "The isomer shift is against Ir metal, from the density at the nucleus by a straight line that is fitted to the measured shifts of 7 sites. So few sites make the known error itself unsure, and five of them are complex ions, which we calculated in salts of our own choice."]}, "run_times": {"this_property": ["r²SCAN single point with electric field gradients (11 atoms, 1,296 k-points): 42 s on 4 vCPUs (Intel Xeon).", "r²SCAN single point with electric field gradients on a coarser k-mesh as a check (11 atoms, 648 k-points): 42 s on 4 vCPUs (Intel Xeon).", "r²SCAN single point (11 atoms, 648 k-points): 53 s on 4 vCPUs (AMD EPYC).", "Together these used 9.1 vCPU-minutes."]}}